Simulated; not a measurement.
{"formula": "La5CoAu2N", "space_group": "Cmc2_1", "property": "Mössbauer parameters", "of": {"nucleus": "197Au"}, "method": {"name": "r²SCAN", "program": "dft", "known_error": "Those of linear gold(I) were 11 to 38% too small, and those of square-planar gold(III) up to 1.9 mm/s off, most of all where the measured one is near zero."}, "notes": ["Spin–orbit coupling is left out, which can move the gradients at and beside Au. In our tests it moved some heavy elements' by next to nothing, and Bi's in Bi₂Se₃ by over half.", "Where the asymmetry is near 1, the signs and Vzz's axis say little.", "The line was fitted to shifts from −1.47 to +2.45 mm/s, so one outside that range may be further off."], "structure": {"cell": {"a": 4.082, "b": 17.867, "c": 13.473}, "sites": [["La", "4a", 0, 0.0032, 0], ["La", "4a", 0, 0.1517, 0.225], ["La", "4a", 0, 0.1864, 0.6014], ["La", "4a", 0, 0.2179, 0.8888], ["La", "4a", 0, 0.4562, 0.2376], ["Co", "4a", 0, 0.2859, 0.2461], ["Au", "4a", 0, 0.367, 0.5363], ["Au", "4a", 0, 0.392, 0.902], ["N", "4a", 0, 0.0547, 0.6505]], "relaxed_in": "r²SCAN", "starting_structure": "a calculated one from the Alexandria database"}, "values": {"sites": {"Au1": {"isomer_shift_mm_per_s": null, "quadrupole_splitting_mm_per_s": -2.07, "Vzz_1e21_V_per_m2": -17.1, "asymmetry": 0.96, "Vzz_axis": "at 90° to its shortest bond (to La)"}, "Au2": {"isomer_shift_mm_per_s": null, "quadrupole_splitting_mm_per_s": -2.71, "Vzz_1e21_V_per_m2": -25.5, "asymmetry": 0.11, "Vzz_axis": "at 67° to its shortest bond (to La)"}}}, "ground_state": {"method": "r²SCAN", "program": "dft", "energy_above_hull_meV_per_atom": 70, "magnetic_order": "none"}, "notes_on_the_results": {"notes": ["The parameters are for atoms at rest. Velocities are for the γ ray of 77.3 keV. The splitting has the sign of eQVzz, for the ground level's tabulated quadrupole moment Q of +547 mb (Stone, IAEA, INDC(NDS)-0833, 2021). A site's number counts its element's sites in the structure's order.", "At Au1 the isomer shift comes out as +7.58 mm/s.", "At Au2 the isomer shift comes out as +7.37 mm/s.", "By Löwdin's projections in the DFT code, Au1's d orbitals hold 9.60 electrons, and dxy + dx²−y² − (dxz + dyz)/2 − dz² is −0.01, with z along the axis of Vzz; Au2's d orbitals hold 9.60 electrons, and dxy + dx²−y² − (dxz + dyz)/2 − dz² is −0.02, with z along the axis of Vzz. These counts move charge from anions to cations, so they compare only between sites with like neighbours, and to about 0.03 electron. A positive imbalance makes Vzz more positive, but uneven p orbitals, which aren't counted, often outweigh it.", "The isomer shift is against a source in Pt, from the density at the nucleus by a straight line that is fitted to the measured shifts of 12 sites. It misses those by nearly a fifth of their range, so the shift isn't given as a value."]}, "run_times": {"this_property": ["r²SCAN single point with electric field gradients (18 atoms, 432 k-points): 3.7 min on 4 vCPUs (Intel Xeon).", "r²SCAN single point with electric field gradients on a coarser k-mesh as a check (18 atoms, 180 k-points): 6.0 min on 4 vCPUs (Intel Xeon).", "r²SCAN single point (18 atoms, 180 k-points): 94 s on 16 vCPUs (Intel Xeon).", "Together these used 64 vCPU-minutes."]}}